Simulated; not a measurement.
{"formula": "ScTi2", "space_group": "Cmcm", "property": "plasma frequency and Fermi velocity", "method": {"name": "r²SCAN", "program": "The DFT code and BoltzTraP2 26.3.1", "known_error": "In our tests on 28 metals, its plasma frequencies missed the measured ones by 13% in the median and were mostly too high, most of all in the magnets Fe and FeSn, at 1.7 and 2.6 times the measured."}, "notes": ["BoltzTraP2 interpolated the bands from 736 irreducible k-points. The sums over the Fermi surface are at 300 K, without spin–orbit coupling. The plasma frequency is Drude's, unscreened. All electrons are taken to have one mean free path λ, which isn't calculated. Correlations that make electrons heavier are left out.", "These are the figures of the magnetic order that is given, and can change much with that order."], "caution": "The crystal's structure or ground state is in some doubt; see the notes after the results.", "values": {"plasma_frequency_eV": 1.63, "rms_fermi_velocity_1e5_m_per_s": 2.21, "resistivity_times_mean_free_path_1e-16_ohm_m2": 44.1, "lowest_plasma_frequency_eV": 0.67, "highest_plasma_frequency_eV": 2.5, "resistivity_times_mean_free_path_along_best_axis_1e-16_ohm_m2": 20.3, "resistivity_times_mean_free_path_along_worst_axis_1e-16_ohm_m2": 183}, "structure": {"cell": {"a": 9.68, "b": 5.122, "c": 4.778}, "sites": [["Sc", "4c", 0, 0.1948, 0.25], ["Ti", "8g", 0.1823, 0.6677, 0.25]], "relaxed_in": "r²SCAN", "starting_structure": "a calculated one from the Open Quantum Materials Database"}, "ground_state": {"method": "r²SCAN", "program": "dft", "energy_above_hull_meV_per_atom": 58, "magnetic_order": "antiferromagnetic"}, "notes_on_the_results": {"notes": ["The plasma frequency is 2.50 eV along c, 1.14 along b and 0.67 along a, with a root mean square of 1.63. On their own k-mesh, these sums have 0.41 states per eV and atom at the Fermi level.", "The resistivity times λ is 20.3 × 10⁻¹⁶ Ω m² along c, 74.6 along b and 183 along a, with a harmonic mean of 44.1.", "The remaining notes are on the crystal's structure and ground state.", "Only some starts reach its moments, and DFT often gives such a metal moments that the real one lacks, so this one's may not be real."]}, "run_times": {"this_property": ["r²SCAN single point with band energies, 5 runs (6 atoms, 768 k-points, spin-polarised): from 23 s (bands at 115 k-points) to 36 s (bands at 736 k-points) on 16 vCPUs (AMD EPYC), summing to 2.5 min.", "BoltzTraP2, band interpolation and Boltzmann transport, 3 runs (6 atoms, 16 bands): from 4 s (115 irreducible k-points) to 8 s (736 irreducible k-points) on 4 vCPUs (AMD EPYC), summing to 16 s.", "Together these used 41 vCPU-minutes."]}}